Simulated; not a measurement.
{"formula": "La6RhZn", "space_group": "I4/mmm", "property": "plasma frequency and Fermi velocity", "method": {"name": "r²SCAN", "program": "The DFT code and BoltzTraP2 26.3.1", "known_error": "In our tests on 28 metals, its plasma frequencies missed the measured ones by 13% in the median and were mostly too high, most of all in the magnets Fe and FeSn, at 1.7 and 2.6 times the measured."}, "notes": ["BoltzTraP2 interpolated the bands from 728 irreducible k-points. The sums over the Fermi surface are at 300 K, without spin–orbit coupling. The plasma frequency is Drude's, unscreened. All electrons are taken to have one mean free path λ, which isn't calculated. Correlations that make electrons heavier are left out.", "These are the figures of the magnetic order that is given, and can change much with that order.", "The remaining notes are on the crystal's structure and ground state.", "r²SCAN can give a metal moments that are too large, or that the real one lacks, and can choose the wrong order."], "structure": {"cell": {"a": 5.267, "c": 18.022}, "sites": [["La", "4e", 0, 0, 0.2535], ["La", "8g", 0, 0.5, 0.0978], ["Rh", "2a", 0, 0, 0], ["Zn", "2b", 0, 0, 0.5]], "relaxed_in": "r²SCAN", "starting_structure": "a calculated one from the Alexandria database"}, "values": {"plasma_frequency_eV": 2.75, "rms_fermi_velocity_1e5_m_per_s": 3.21, "resistivity_times_mean_free_path_1e-16_ohm_m2": 22.3, "lowest_plasma_frequency_eV": 1.03, "highest_plasma_frequency_eV": 3.29, "resistivity_times_mean_free_path_along_best_axis_1e-16_ohm_m2": 15.8, "resistivity_times_mean_free_path_along_worst_axis_1e-16_ohm_m2": 131}, "ground_state": {"method": "r²SCAN", "program": "dft", "energy_above_hull_meV_per_atom": 76, "magnetic_order": "antiferromagnetic"}, "notes_on_the_results": {"notes": ["The plasma frequency is 3.29 eV in the ab plane and 1.03 along c, with a root mean square of 2.75. On their own k-mesh, these sums have 0.88 states per eV and atom at the Fermi level.", "The resistivity times λ is 15.8 × 10⁻¹⁶ Ω m² in the ab plane and 131 along c, with a harmonic mean of 22.3."]}, "run_times": {"this_property": ["r²SCAN single point with band energies, 10 runs (16 atoms, 196 k-points, spin-polarised): from 37 s (bands at 128 k-points) to 2.6 min (bands at 300 k-points) on 16 vCPUs, summing to 16 min.", "BoltzTraP2, band interpolation and Boltzmann transport, 5 runs (16 atoms, 26 bands): from 3 s (30 irreducible k-points) to 11 s (728 irreducible k-points) on 4 vCPUs (AMD EPYC), summing to 26 s.", "Together these used 4.3 vCPU-hours."]}}